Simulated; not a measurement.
{"formula": "PtAuZn2", "space_group": "Pmm2", "property": "electric field gradients and quadrupole couplings", "method": {"name": "r²SCAN", "program": "dft", "known_error": "These runs use's own PAW data, which differ from the ground state's."}, "notes": ["The gradients are for atoms at rest. Vzz is the tensor's principal value of largest size. A coupling is the size of eQVzz/h, for the isotope's tabulated quadrupole moment Q (Stone, IAEA, INDC(NDS)-0833, 2021). A site's number counts its element's sites in the structure's order.", "Spin–orbit coupling is left out, which can move the gradients at and beside Pt and Au. In our tests it moved some heavy elements' by next to nothing, and Bi's in Bi₂Se₃ by over half.", "We haven't compared a gradient at Pt with measurement, so the known error doesn't cover it."], "caution": "Some of these results are doubtful; see the notes after them.", "values": {"sites": {"Pt": {"Vzz_1e21_V_per_m2": -13.6, "asymmetry": 0.1}, "Au": {"Vzz_1e21_V_per_m2": -3.65, "asymmetry": 0.83, "Vzz_axis": "along a (towards a neighbouring Au)", "isotope": "197Au", "quadrupole_coupling_size_MHz": 48.3, "highest_NQR_line_MHz": 26.8}, "Zn1": {"Vzz_1e21_V_per_m2": -2.87, "asymmetry": 0.36, "isotope": "67Zn", "quadrupole_coupling_size_MHz": 8.48, "highest_NQR_line_MHz": 2.48}, "Zn2": {"Vzz_1e21_V_per_m2": -3.05, "asymmetry": 0.44, "isotope": "67Zn", "quadrupole_coupling_size_MHz": 9.0, "highest_NQR_line_MHz": 2.61}}}, "structure": {"cell": {"a": 2.848, "b": 4.531, "c": 4.607}, "sites": [["Pt", "1a", 0, 0, 0], ["Au", "1b", 0, 0.5, 0.4266], ["Zn", "1c", 0.5, 0, 0.5063], ["Zn", "1d", 0.5, 0.5, 0.9267]], "relaxed_in": "r²SCAN", "starting_structure": "a calculated one from the Alexandria database"}, "ground_state": {"method": "r²SCAN", "program": "dft", "energy_above_hull_meV_per_atom": 30, "magnetic_order": "none"}, "notes_on_the_results": {"notes": ["At Au, a coarser mesh of k-points changes the gradient by 6%.", "By Löwdin's projections in the DFT code, Au's d orbitals hold 9.78 electrons, and dxy + dx²−y² − (dxz + dyz)/2 − dz² is +0.01, with z along the axis of Vzz. These counts move charge from anions to cations, so they compare only between sites with like neighbours, and to about 0.03 electron. A positive imbalance makes Vzz more positive, but uneven p orbitals, which aren't counted, often outweigh it.", "The gradient at Pt is what is left of large parts that cancel.", "The gradient at Au is less sure than the known error says. Those of linear gold(I) were 11 to 38% too small, and those of square-planar gold(III) up to 1.9 mm/s off, most of all where the measured one is near zero.", "At Pt, Zn1 and Zn2, a coarser mesh of k-points may change the gradient by up to a quarter, or by 0.04 × 10²¹ V/m² where it is small.", "Where the asymmetry is near 1, Vzz's sign and axis say little.", "The remaining notes are on the crystal's structure and ground state.", "Another structure of this formula, one from Alexandria in space group P4/mmm, lies 14 meV per atom below the crystal."]}, "run_times": {"this_property": ["r²SCAN single point with electric field gradients (4 atoms, 16,848 k-points): 2.2 min on 4 vCPUs (Intel Xeon).", "r²SCAN single point with electric field gradients on a coarser k-mesh as a check (4 atoms, 6,552 k-points): 1.8 min on 4 vCPUs (Intel Xeon).", "r²SCAN single point (4 atoms, 3,564 k-points): 1.7 min on 4 vCPUs (Intel Xeon).", "Together these used 23 vCPU-minutes."]}}